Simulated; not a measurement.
{"formula": "K2HgNp3O12", "space_group": "C2/m", "property": "orbital make-up of the electronic states", "method": {"name": "r²SCAN, with Löwdin's projections of the states", "program": "our DFT code", "known_error": "In our tests on 61 crystals, our DFT code and VASP agreed within 0.05 eV on a centre and 1 point on a share nine times in ten, but another choice of orbitals often changes a share by 10 to 60% of itself, and typically moves a centre by 0.1 eV, or by 0.3 for an early metal's d and 0.7 for a metal's p."}, "notes": ["Our DFT code projects the states on free atoms' orbitals, made orthogonal by Löwdin's method, and our own script averages over energy, so counts and shares are approximate.", "A shell's centre is the mean energy of the middle 80% of its filled states, over all its element's atoms, and its marks are the means around their 10% and 90% points. Its count includes its share of the bonds, so a formally empty shell has one too.", "What a shell has below the lowest energy that is counted, as in the 2s bands of N, O and F, is left out, so its count can be short.", "Energies are from the valence-band top, and states are counted down to −12 eV, or −17 for K 3p and Hg 5d. A shell may have gaps between its marks, so its centre is a mean and needn't be a level. Weight in a distant band can pull a mark far out, and the centre too.", "In reality the 5f states of Np are much changed by spin–orbit coupling and by correlation, which are left out, so their figures are only a rough guide.", "The shares of the highest filled and the lowest empty state are means over any states that are degenerate with them. Those within 0.3 eV can differ, since a flatter band nearby can outweigh that state.", "Most metals' empty p shells aren't projected on, so their neighbours' counts and shares take in part of that weight.", "The d shell of Np is wide enough to take in part of the neighbours' states, so its weight in the filled states can be too high.", "These states are calculated without spin–orbit coupling, which would split Hg 5d.", "The remaining notes are on the crystal's structure and ground state.", "A partly filled 5f shell has several states in r²SCAN, and a calculation can end in one that is up to 0.1 eV per atom above the lowest, with another gap and another ranking of the magnetic orders. An order of the 5f electrons can distort a crystal far more here than it really does: in our tests it strained a cubic one by 3.5%.", "The ground state's moments on neptunium are the spins alone, without the orbital moments that spin–orbit coupling brings. The real moments on neptunium, and their order, may be quite different, or they may vanish.", "r²SCAN puts the filled 5f levels of neptunium too high and the empty ones too low, so the real gap may be much wider than r²SCAN's, as it was by 1.5 to 2 eV in our tests of three dioxides.", "With spin–orbit coupling a gap in r²SCAN is usually too narrow, so it needn't be nearer the real one than the gap without.", "r²SCAN can choose the wrong magnetic order, or give one to a crystal that really has none."], "caution": "The crystal's structure or ground state is in some doubt; see the notes after the results.", "values": {"filled_shells": {"K 3p": {"electrons_per_atom": 6.0, "centre_eV": -12.41, "lower_mark_eV": -12.6, "upper_mark_eV": -12.3}, "Hg 5d": {"electrons_per_atom": 9.7, "centre_eV": -5.77, "lower_mark_eV": -6.6, "upper_mark_eV": -3.5}, "Np 6d": {"electrons_per_atom": 1.7, "centre_eV": -3.83, "lower_mark_eV": -4.9, "upper_mark_eV": -2.4}, "Np 5f": {"electrons_per_atom": 3.6, "centre_eV": -2.33, "lower_mark_eV": -3.7, "upper_mark_eV": -0.4}, "O 2p": {"electrons_per_atom": 4.5, "centre_eV": -2.68, "lower_mark_eV": -4.4, "upper_mark_eV": -0.9}}, "shares_within_0.3_eV_of_the_valence_band_top_percent": {"Np 5f": 99, "O 2p": 1}, "shares_within_0.3_eV_of_the_conduction_band_bottom_percent": {"Np 5f": 99, "O 2p": 1}, "shares_of_the_highest_filled_state_percent": {"Np 5f": 98, "O 2p": 2}, "shares_of_the_lowest_empty_state_percent": {"Np 5f": 100}, "other_spins_edge_below_the_valence_band_top_eV": 0.34, "other_spins_edge_above_the_conduction_band_bottom_eV": 0.02, "top_and_bottom_have_opposite_spins": true}, "structure": {"cell": {"a": 13.017, "b": 7.907, "c": 7.082, "beta": 118.42}, "sites": [["K", "4i", 0.3344, 0, 0.558], ["Hg", "2a", 0, 0, 0], ["Np", "2c", 0, 0, 0.5], ["Np", "4e", 0.25, 0.25, 0], ["O", "4i", 0.0847, 0, 0.3213], ["O", "4i", 0.2553, 0, 0.112], ["O", "8j", 0.1134, 0.1876, 0.6878], ["O", "8j", 0.1457, 0.304, 0.09]], "relaxed_in": "r²SCAN", "starting_structure": "a calculated one from the Alexandria database"}, "ground_state": {"method": "r²SCAN", "program": "our DFT code", "energy_above_hull_meV_per_atom": 58, "magnetic_order": "ferromagnetic", "kind_of_order_is_decided_in_this_method": false}, "notes_on_the_results": {"notes": ["The highest energy at which K 3p holds most of the states is −12.23 eV, and the next band begins 5.00 eV above that.", "The remaining notes are on the crystal's structure and ground state.", "The crystal's relaxation moved far from the starting structure.", "The crystal's relaxation began in space group R-3m with 18 atoms in the primitive cell, and didn't keep that symmetry.", "The magnetic order is undecided, since the lowest states are too close to rank with confidence."]}, "run_times": {"this_property": ["Our DFT code, r²SCAN single point with density of states (18 atoms, 5×5×5 k-mesh, 9×9×9 k-mesh for the density of states, spin-polarised): 2.4 min on 16 vCPUs (Intel Xeon)."]}}